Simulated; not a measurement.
{"formula": "NaBi2SbO6", "space_group": "R3", "property": "refractive index and optical absorption", "method": {"name": "r²SCAN with spin–orbit coupling, by independent particles, with the shift that would give HSE06's gap without the coupling, and without excitons, local fields or phonons", "program": "dft", "known_error": "In our tests it missed 15 measured gaps of compounds of Tl, Pb or Bi by 0.4 eV on average, mostly too low, and eight refractive indices were 4% too high."}, "notes": ["Each transition is smeared by 0.1 eV, which limits how well an onset is placed.", "The remaining notes are on the crystal's structure and ground state.", "With spin–orbit coupling a gap in r²SCAN is usually too narrow, so it needn't be nearer the real one than the gap without."], "values": {"refractive_index_at_long_wavelengths": 2.24, "electronic_permittivity": 5.01, "refractive_index_at_589_nm": 2.34, "refractive_index_at_589_nm_by_polarisation": {"across c": 2.37, "along c": 2.29}, "birefringence_at_long_wavelengths": 0.062, "birefringence_at_589_nm": 0.082, "abbe_number": 15, "onset_of_direct_absorption_at_1_per_μm_eV": 3.79, "onset_above_band_gap_eV": 0.04, "onset_of_direct_absorption_at_10_per_μm_eV": 3.83, "direct_absorption_at_589_nm_per_μm": 0, "efficiency_of_an_ideal_solar_cell_0.5_μm_thick_by_direct_absorption_percent": 0.3}, "structure": {"cell": {"a": 5.812, "c": 14.586}, "sites": [["Na", "3a", 0, 0, 0], ["Bi", "3a", 0, 0, 0.2204], ["Bi", "3a", 0, 0, 0.7216], ["Sb", "3a", 0, 0, 0.5125], ["O", "9b", 0.0303, 0.7559, 0.6054], ["O", "9b", 0.0843, 0.3387, 0.1132]], "relaxed_in": "r²SCAN", "starting_structure": "a calculated one from the Alexandria database"}, "ground_state": {"method": "r²SCAN", "program": "dft", "energy_above_hull_meV_per_atom": 28, "magnetic_order": "none"}, "notes_on_the_results": {"notes": ["Every transition is moved up by 0.72 eV, which without the coupling would make the least direct gap 4.44 eV, as in HSE06. The coupling narrows r²SCAN's least direct gap by 0.66 eV, to 3.06 eV, which the shift makes 3.79 eV. It narrows r²SCAN's band gap by 0.61 eV, and the same change turns the 4.36 eV in HSE06 into 3.74 eV.", "Up to 11 eV, the mean ε₂, smoothed by 0.1 eV, has peaks of 5.0 at 4.5 eV, 7.0 at 5.9 eV and 5.4 at 7.6 eV.", "Without the coupling, by the same functional and shift, absorption would reach 1 per μm at 4.44 eV, which is 0.08 eV above its band gap of 4.36 eV; the index at 589 nm would be 2.26; the Abbe number would be 20.7; a film's efficiency would be 0.0%.", "The remaining notes are on the crystal's structure and ground state.", "Without spin–orbit coupling, a wide gap in r²SCAN of an oxide of Bi is typically within about 10% of the measured edge of absorption."]}, "run_times": {"this_property": ["r²SCAN single point (10 atoms, 4×4×4 k-mesh): 8 s on 4 vCPUs (Intel Xeon).", "HSE06 single point with band energies (10 atoms, 50 k-points, bands at 5 k-points): 24 s on 16 vCPUs (Intel Xeon).", "r²SCAN+SOC single point with band energies (10 atoms, 4×4×4 k-mesh, with a search for the band edges over many further k-points): 12 s on 16 vCPUs (Intel Xeon).", "r²SCAN+SOC single point with independent-particle optics (10 atoms, 98 k-points, 6,272-point k-mesh for the optics, 152 bands): 21 min on 16 vCPUs (Intel Xeon).", "r²SCAN single point with independent-particle optics (10 atoms, 98 k-points, 6,272-point k-mesh for the optics, 76 bands): 1.7 min on 16 vCPUs (Intel Xeon).", "r²SCAN single point with independent-particle optics (10 atoms, 5×5×5 k-mesh, 76 bands, k·p interpolation between the k-points): 20 s on 4 vCPUs (AMD EPYC).", "Together these used 6.1 vCPU-hours."]}}